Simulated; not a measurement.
{"formula": "InTa5S8", "space_group": "C2/m", "property": "optical response and colour of a metal", "method": {"name": "r²SCAN", "program": "dft", "known_error": "In our tests on 21 metals, its reflectance near 633 nm missed the measured one by 4 percentage points in the median, but by 19 to 28 in copper, TiN and AuAl₂, and in an earlier test by 38 in VN."}, "notes": ["The spectrum is that of independent particles, without local fields or spin–orbit coupling. The free electrons' damping isn't calculated, but taken as 0.1 eV. The transitions between bands are smeared by 0.1 eV, and their lifetimes, which would smooth peaks and dips, are left out.", "A reflectance is a flat surface's at normal incidence, and the colour is that of its mirror reflection in daylight. They and ε are means over polarisations. The film is free-standing and has that mean ε, and the sunlight is AM1.5G. The sphere is far smaller than the wavelength, and a value for a range is a mean over photon energy. The dip is the lowest clear local minimum from 390 to 750 nm, and its place is only rough.", "The lowest plasmon is taken as the first energy at which ε₁ rises through zero with an ε₂ under 2, or under 5 if that zero is sharp. The strongest peak of energy loss can lie far higher. Over 8 eV ε₁ often grazes zero, so the plasmon can be many eV wide, and another zero could have counted. Its energy hasn't been tested against measurement."], "values": {"unscreened_plasma_energy_of_free_electrons_eV": 2.39, "least_unscreened_plasma_energy_over_polarisations_eV": 1.17, "polarisation_of_plasmon_and_onset": "in the direction in which the crystal conducts best", "lowest_plasmon_eV": 21.44, "interband_onset_eV": null, "reflectance_percent": {"450 nm": 36, "550 nm": 36, "633 nm": 38, "650 nm": 38}, "permittivity_at_633_nm": {"ε1": 7.0, "ε2": 12}, "dip_in_reflectance": {"wavelength_nm": 500, "reflectance_percent": 35}, "interband_ε2": {"0.5 eV": 13, "0.75 eV": 9.6, "1 eV": 13, "1.25 eV": 17, "1.5 eV": 15, "2 eV": 11, "3 eV": 9.5, "5 eV": 7.7}, "colour_CIELAB": {"L*": 67, "a*": 2, "b*": 1, "C*": 2}, "sunlight_absorbed_by_an_opaque_piece_percent": 59, "daylight_through_a_10_nm_film_percent": 40, "width_of_hyperbolic_range_eV": 0.06, "absorption_of_a_small_sphere_in_water_um2_per_um3": {"400 to 700 nm": 12, "700 to 1350 nm": 6.0}, "mean_interband_ε2_from_800_to_2500_nm": 14}, "structure": {"cell": {"a": 17.757, "b": 3.331, "c": 9.334, "beta": 106.26}, "sites": [["In", "2a", 0, 0, 0], ["Ta", "2d", 0, 0.5, 0.5], ["Ta", "4i", 0.1805, 0, 0.5006], ["Ta", "4i", 0.2121, 0, 0.8726], ["S", "4i", 0.083, 0, 0.6645], ["S", "4i", 0.2506, 0, 0.3086], ["S", "4i", 0.3517, 0, 0.0066], ["S", "4i", 0.4121, 0, 0.664]], "relaxed_in": "r²SCAN", "starting_structure": "a calculated one from the Alexandria database"}, "ground_state": {"method": "r²SCAN", "program": "dft", "energy_above_hull_meV_per_atom": 91, "magnetic_order": "none"}, "notes_on_the_results": {"notes": ["The free electrons' plasma energy is 2.39 eV (3.5 along b, 1.8 at 42° from c and 1.2 at 26° from a). The plasmon is given for light polarised in the direction in which the crystal conducts best. That polarisation's ε₁ first rises through zero at 0.81 eV, but with an ε₂ of 16 that is too damped to count as a plasmon. The lowest zero that is sharp, or has little loss, is the plasmon at 21.44 eV.", "Up to 8 eV, the mean ε₂ of the transitions between bands has local peaks of 18 at 1.3 eV and 12 at 3.4 eV. For light polarised in the direction in which the crystal conducts best, the ε₂ of the transitions between bands is already over 1 at 0.3 eV, the lowest energy that is looked at, so no onset is given. A clear window, in which it stays under 1 just above the plasmon, is looked for only where the plasmon lies under 5 eV.", "At 633 nm, by axis, ε is 5.0 + 7.8i at 35° from c, 6.9 + 13i along b and 9.3 + 13i at 19° from a. Depending on the polarisation, the reflectance runs from 30 to 42%, a contrast of 12 points.", "The absorption of a small sphere of it in water has no strong, clear peak between 0.5 and 5 eV, but rises to 41 μm² per μm³ by 5 eV. The sphere's plasmon needs ε₁ near −3.5 and a small ε₂.", "From 0.54 eV to 0.60 eV the crystal is hyperbolic: ε₁ is negative for one polarisation and positive for another, and in both larger in size than ε₂. The loss matters least at 0.57 eV, where ε is −23 + 19i along b and 12 + 10i at 21° from a. Its lower end is set by the positive ε₁, and just beyond it ε is 11 + 11i at 23° from a. Its upper end is set by the negative ε₁, and just beyond it ε is −17 + 18i along b."]}, "run_times": {"this_property": ["r²SCAN single point with independent-particle optics (14 atoms, 240 k-points, 120-point k-mesh for the optics, 167 bands, k·p interpolation between the k-points): 25 s on 16 vCPUs (AMD EPYC)."]}}